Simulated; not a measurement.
{"formula": "Mg14SnSb", "space_group": "P-6m2", "property": "Mössbauer parameters", "of": {"nucleus": "121Sb"}, "method": {"name": "r²SCAN", "program": "dft", "known_error": "In our tests its isomer shifts missed 16 measured ones by 0.5 mm/s on average, and its quadrupole couplings missed 83 measured ones of various elements, three of them Sb's, by 10% in the median."}, "notes": ["The parameters are for atoms at rest. Velocities are for the γ ray of 37.13 keV. The coupling is eQVzz, for the ground level's tabulated quadrupole moment Q of −543 mb (Stone, IAEA, INDC(NDS)-0833, 2021).", "The isomer shift is against InSb, from the density at the nucleus by a straight line that is fitted to the measured shifts of 16 sites. In our tests that line put InSb itself at +0.47 mm/s, and not at zero. How well it ranks similar crystals hasn't been tested.", "Spin–orbit coupling is left out, which can move the gradients at and beside Sn and Sb. In our tests it moved some heavy elements' by next to nothing, and Bi's in Bi₂Se₃ by over half."], "caution": "Some of these results are doubtful; see the notes after them.", "values": {"sites": {"Sb": {"isomer_shift_mm_per_s": -0.99, "quadrupole_coupling_mm_per_s": -3.1, "Vzz_1e21_V_per_m2": 7.07, "asymmetry": 0, "Vzz_axis": "along c"}}}, "structure": {"cell": {"a": 6.335, "c": 10.385}, "sites": [["Mg", "2g", 0, 0, 0.2501], ["Mg", "3j", 0.8338, 0.1662, 0], ["Mg", "3k", 0.8341, 0.1659, 0.5], ["Mg", "6n", 0.5019, 0.4981, 0.249], ["Sn", "1c", "1/3", "2/3", 0], ["Sb", "1d", "1/3", "2/3", 0.5]], "relaxed_in": "r²SCAN", "starting_structure": "a calculated one from the Alexandria database"}, "ground_state": {"method": "r²SCAN", "program": "dft", "energy_above_hull_meV_per_atom": 74, "magnetic_order": "none"}, "notes_on_the_results": {"notes": ["At Sb, a coarser mesh of k-points changes the quadrupole coupling by 0.56 mm/s.", "By Löwdin's projections, Sb's valence shell holds 1.92 s and 4.69 p electrons, of which the p orbital along the axis of Vzz holds 1.52 electrons, and the two across it 1.59 each on average. These counts move charge from anions to cations, so they compare only between sites with like neighbours, and to about 0.03 electron. In our tests an imbalance of under 0.2 electron followed the gradient poorly. In a few test crystals an s electron was worth about −19 mm/s of shift, and a p electron +1.", "The remaining notes are on the crystal's structure and ground state.", "Learned potentials relaxed some other structures of this formula and put them higher, and DFT didn't calculate them, so one may still be lower."]}, "run_times": {"this_property": ["r²SCAN single point with electric field gradients (16 atoms, 600 k-points): 20 s on 16 vCPUs (AMD EPYC).", "r²SCAN single point with electric field gradients (16 atoms, 320 k-points): 26 s on 4 vCPUs (AMD EPYC).", "r²SCAN single point (16 atoms, 847 k-points): 24 s on 16 vCPUs (AMD EPYC).", "Together these used 13 vCPU-minutes."]}}